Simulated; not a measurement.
{"formula": "La2SnAs", "space_group": "Cmcm", "property": "orbital make-up of the electronic states", "method": {"name": "r²SCAN+rVV10, with Löwdin's projections of the states", "program": "our DFT code", "known_error": "In our tests on 61 crystals, our DFT code and VASP agreed within 0.05 eV on a centre and 1 point on a share nine times in ten, but another choice of orbitals often changes a share by 10 to 60% of itself, and typically moves a centre by 0.1 eV, or by 0.3 for an early metal's d and 0.7 for a metal's p."}, "notes": ["Our DFT code projects the states on free atoms' orbitals, made orthogonal by Löwdin's method, and our own script averages over energy, so counts and shares are approximate.", "A shell's centre is the mean energy of the middle 80% of its filled states, over all its element's atoms, and its marks are the means around their 10% and 90% points. Its count includes its share of the bonds, so a formally empty shell has one too.", "Energies are from the Fermi level, and states are counted down to −12 eV, or −17 for La 5d, Sn 5s, Sn 5p, As 4s and As 4p. A shell may have gaps between its marks, so its centre is a mean and needn't be a level. Weight in a distant band can pull a mark far out, and the centre too.", "Densities of states are of both spins, and are converged to about 5%, except beside narrow peaks and in dips. Those at the Fermi level are averaged over about 0.1 eV, so beside a steep edge they take in its tail.", "The rest of the states lies in shells that aren't named, such as most elements' outer s, or in no orbital, as between the atoms. Most metals' empty p shells aren't projected on, so their neighbours' counts and shares take in part of that weight.", "The d shell of La is wide enough to take in part of the neighbours' states, so its weight in the filled states and at the Fermi level can be too high.", "The f shell of La is empty in the free atom, so its count is mixed in from other states, and its weight in the filled states and at the Fermi level depends much on the projection.", "These states are calculated without spin–orbit coupling, which would split Sn 5p."], "values": {"filled_shells": {"La 5d": {"electrons_per_atom": 2.1, "centre_eV": null, "lower_mark_eV": null, "upper_mark_eV": -0.3}, "La 4f": {"electrons_per_atom": 0.1, "centre_eV": -1.77, "lower_mark_eV": -4.6, "upper_mark_eV": -0.5}, "Sn 5s": {"electrons_per_atom": 1.3, "centre_eV": -7.28, "lower_mark_eV": -8.8, "upper_mark_eV": -4.9}, "Sn 5p": {"electrons_per_atom": 2.7, "centre_eV": -2.07, "lower_mark_eV": -4.5, "upper_mark_eV": -0.9}, "As 4s": {"electrons_per_atom": 1.5, "centre_eV": -10.14, "lower_mark_eV": -10.3, "upper_mark_eV": -9.9}, "As 4p": {"electrons_per_atom": 3.8, "centre_eV": -2.18, "lower_mark_eV": -3.1, "upper_mark_eV": -1.5}}, "states_at_the_fermi_level_per_eV_per_atom": 0.5, "mean_states_per_eV_per_atom_in_ranges_from_the_fermi_level": {"−1.5 to 0 eV": 0.44, "−0.3 to 0 eV": 0.51, "0 to 0.3 eV": 0.41, "0 to 1.5 eV": 0.62}, "shares_at_the_fermi_level_percent": {"La 5d": 71, "Sn 5p": 19, "La 4f": 4, "As 4p": 2, "the rest": 4}, "states_at_the_fermi_level_per_eV_per_atom_of_its_element": {"La 5d": 0.72, "La 4f": 0.044, "Sn 5s": 0.004, "Sn 5p": 0.38, "As 4s": 0.001, "As 4p": 0.042}}, "structure": {"cell": {"a": 4.58, "b": 24.538, "c": 4.388}, "sites": [["La", "4c", 0, 0.0689, 0.25], ["La", "4c", 0, 0.3111, 0.25], ["Sn", "4c", 0, 0.458, 0.25], ["As", "4c", 0, 0.1892, 0.25]], "relaxed_in": "r²SCAN+rVV10", "starting_structure": "a calculated one from the Alexandria database"}, "ground_state": {"method": "r²SCAN+rVV10", "program": "our DFT code", "energy_above_hull_meV_per_atom": 20, "magnetic_order": "none"}, "notes_on_the_results": {"notes": ["Part of La 5d lies far down, among the s bands, which pull its lower mark down to −6.9 eV, and can pull its centre too, which comes out at −2.09 eV, so neither is given as a value.", "Within 1.5 eV of the Fermi level the density of states, per eV and atom and averaged over about 0.1 eV, is highest (1.24) at the upper end of that range. Within 1.5 eV of the Fermi level it is lowest (0.11) at −0.85 eV."]}, "run_times": {"this_property": ["Our DFT code, r²SCAN+rVV10 single point with density of states (8 atoms, 8×8×8 k-mesh, 15×15×15 k-mesh for the density of states): 70 s on 16 vCPUs (AMD EPYC)."]}}